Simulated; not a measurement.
{"formula": "NaGa(SO4)2", "space_group": "C2/m", "property": "electric field gradients and quadrupole couplings", "method": {"name": "r²SCAN", "program": "dft", "known_error": "In our tests on 74 crystals, 83 quadrupole couplings of various elements lay typically 10% from the measured ones, and within 25% four times in five, though small ones can be far off."}, "notes": ["The gradients are for atoms at rest. Vzz is the tensor's principal value of largest size. A coupling is the size of eQVzz/h, for the isotope's tabulated quadrupole moment Q (Stone, IAEA, INDC(NDS)-0833, 2021). A site's number counts its element's sites in the structure's order.", "The remaining notes are on the crystal's structure and ground state.", "The gap in r²SCAN is typically 20 to 30% too narrow, by our tests."], "values": {"sites": {"Na": {"Vzz_1e21_V_per_m2": -0.97, "asymmetry": 0.61, "isotope": "23Na", "quadrupole_coupling_size_MHz": 2.44, "highest_NQR_line_MHz": 1.29}, "Ga": {"Vzz_1e21_V_per_m2": -1.95, "asymmetry": 0.72, "Vzz_axis": "towards a neighbouring O", "isotope": "69Ga", "quadrupole_coupling_size_MHz": 8.08, "highest_NQR_line_MHz": 4.37}, "S": {"Vzz_1e21_V_per_m2": -3.3, "asymmetry": 0.23, "isotope": "33S", "quadrupole_coupling_size_MHz": 5.53, "highest_NQR_line_MHz": 2.79}, "O1": {"Vzz_1e21_V_per_m2": 15.4, "asymmetry": 0.29, "isotope": "17O", "quadrupole_coupling_size_MHz": 9.54, "highest_NQR_line_MHz": 2.82}, "O2": {"Vzz_1e21_V_per_m2": 12.7, "asymmetry": 0.15, "isotope": "17O", "quadrupole_coupling_size_MHz": 7.85, "highest_NQR_line_MHz": 2.34}, "O3": {"Vzz_1e21_V_per_m2": 15.0, "asymmetry": 0.28, "isotope": "17O", "quadrupole_coupling_size_MHz": 9.27, "highest_NQR_line_MHz": 2.74}}}, "structure": {"cell": {"a": 7.898, "b": 5.123, "c": 7.075, "beta": 92.18}, "sites": [["Na", "2a", 0, 0, 0], ["Ga", "2c", 0, 0, 0.5], ["S", "4i", 0.362, 0, 0.7181], ["O", "4i", 0.2407, 0, 0.5536], ["O", "4i", 0.286, 0, 0.8995], ["O", "8j", 0.0273, 0.2636, 0.2985]], "relaxed_in": "r²SCAN", "starting_structure": "a calculated one from the Materials Project"}, "ground_state": {"method": "r²SCAN", "program": "dft", "energy_above_hull_meV_per_atom": 0, "magnetic_order": "none"}, "notes_on_the_results": {"notes": ["By Löwdin's projections, Ga's p orbital along the axis of Vzz holds 0.41 electrons, and the two across it 0.41 each on average. These counts move charge from anions to cations, so they compare only between sites with like neighbours, and to about 0.03 electron. In our tests an imbalance of under 0.2 electron followed the gradient poorly."]}, "run_times": {"this_property": ["r²SCAN single point with electric field gradients (12 atoms, 288 k-points): 10 s on 4 vCPUs (Intel Xeon).", "r²SCAN single point (12 atoms, 288 k-points): 13 s on 4 vCPUs (Intel Xeon).", "Together these used 92 vCPU-seconds."]}}